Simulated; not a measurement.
{"formula": "SrPtF6", "space_group": "P-31c", "property": "orbital make-up of the electronic states", "method": {"name": "r²SCAN, with Löwdin's projections of the states", "program": "our DFT code", "known_error": "In our tests on 61 crystals, our DFT code and VASP agreed within 0.05 eV on a centre and 1 point on a share nine times in ten, but another choice of orbitals often changes a share by 10 to 60% of itself, and typically moves a centre by 0.1 eV, or by 0.3 for an early metal's d and 0.7 for a metal's p."}, "notes": ["Our DFT code projects the states on free atoms' orbitals, made orthogonal by Löwdin's method, and our own script averages over energy, so counts and shares are approximate.", "A shell's centre is the mean energy of the middle 80% of its filled states, over all its element's atoms, and its marks are the means around their 10% and 90% points. Its count includes its share of the bonds, so a formally empty shell has one too.", "What a shell has below the lowest energy that is counted, as in the 2s bands of N, O and F, is left out, so its count can be short.", "Energies are from the valence-band top, and states are counted down to −12 eV. A shell may have gaps between its marks, so its centre is a mean and needn't be a level. Weight in a distant band can pull a mark far out, and the centre too.", "The shares of the highest filled and the lowest empty state are means over any states that are degenerate with them. Those within 0.3 eV can differ, since a flatter band nearby can outweigh that state.", "The rest of the states lies in shells that aren't named, such as most elements' outer s, or in no orbital, as between the atoms. Most metals' empty p shells aren't projected on, so their neighbours' counts and shares take in part of that weight.", "The empty d shell of Sr is projected on for the shares, and not for the counts.", "The d shell of Sr is wide enough to take in part of the neighbours' states, so its weight in the filled states can be too high.", "These states are calculated without spin–orbit coupling, which would split Pt 5d.", "The remaining notes are on the crystal's structure and ground state.", "In our tests on compounds of Rh, Ir, Pd, Pt or Au with oxygen or a halogen, the gap in r²SCAN was typically 30 to 50% narrower than HSE06's, which may itself be too wide.", "With spin–orbit coupling a gap in r²SCAN is usually too narrow, so it needn't be nearer the real one than the gap without."], "caution": "The crystal's structure or ground state is in some doubt; see the notes after the results.", "values": {"filled_shells": {"Pt 5d": {"electrons_per_atom": 7.3, "centre_eV": -3.12, "lower_mark_eV": -6.3, "upper_mark_eV": -0.1}, "F 2p": {"electrons_per_atom": 5.6, "centre_eV": -3.36, "lower_mark_eV": -5.7, "upper_mark_eV": -1.5}}, "shares_within_0.3_eV_of_the_valence_band_top_percent": {"Pt 5d": 55, "F 2p": 43, "Sr 4d": 1, "the rest": 1}, "shares_within_0.3_eV_of_the_conduction_band_bottom_percent": {"Pt 5d": 55, "F 2p": 37, "Sr 4d": 2, "the rest": 6}, "shares_of_the_highest_filled_state_percent": {"Pt 5d": 51, "F 2p": 48, "the rest": 1}, "shares_of_the_lowest_empty_state_percent": {"Pt 5d": 56, "F 2p": 34, "Sr 4d": 3, "the rest": 7}}, "structure": {"cell": {"a": 5.304, "c": 10.307}, "sites": [["Sr", "2c", "1/3", "2/3", 0.25], ["Pt", "2b", 0, 0, 0], ["F", "12i", 0.0259, 0.3066, 0.6118]], "relaxed_in": "r²SCAN", "starting_structure": "a calculated one from the Alexandria database"}, "ground_state": {"method": "r²SCAN", "program": "our DFT code", "energy_above_hull_meV_per_atom": 36, "magnetic_order": "none"}, "notes_on_the_results": {"notes": ["The remaining notes are on the crystal's structure and ground state.", "The crystal lies 36 meV per atom above another structure of this formula, one from our own calculations in space group R-3."]}, "run_times": {"this_property": ["Our DFT code, r²SCAN single point with density of states, 2 runs (16 atoms, 108 k-points, 864-point k-mesh for the density of states): 11 to 13 s each on 16 vCPUs (AMD EPYC).", "Of these, the runs added for the analysis of the shells (methods run: r²SCAN) used 3.5 vCPU-minutes.", "Of these, the runs added for the analysis of the band edges (methods run: r²SCAN) used 2.9 vCPU-minutes.", "A calculation may also rest on runs that weren't added for it."]}}